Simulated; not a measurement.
{"formula": "YSc5P6", "space_group": "C2/m", "property": "optical response and colour of a metal", "method": {"name": "r²SCAN", "program": "dft", "known_error": "In our tests on 21 metals, its reflectance near 633 nm missed the measured one by 4 percentage points in the median, but by 19 to 28 in copper, TiN and AuAl₂, and in an earlier test by 38 in VN."}, "notes": ["The spectrum is that of independent particles, without local fields or spin–orbit coupling. The free electrons' damping isn't calculated, but taken as 0.1 eV. The transitions between bands are smeared by 0.1 eV, and their lifetimes, which would smooth peaks and dips, are left out.", "A reflectance is a flat surface's at normal incidence, and the colour is that of its mirror reflection in daylight. They and ε are means over polarisations. The film is free-standing and has that mean ε, and the sunlight is AM1.5G. The sphere is far smaller than the wavelength, and a value for a range is a mean over photon energy.", "The lowest plasmon is taken as the first energy at which ε₁ rises through zero with an ε₂ under 2, or under 5 if that zero is sharp. The strongest peak of energy loss can lie far higher."], "values": {"unscreened_plasma_energy_of_free_electrons_eV": 2.53, "polarisation_of_plasmon_and_onset": "none, as they are those of the mean ε", "lowest_plasmon_eV": 0.62, "interband_onset_eV": null, "width_of_clear_window_above_plasmon_eV": 0.26, "reflectance_percent": {"450 nm": 39, "550 nm": 40, "633 nm": 41, "650 nm": 42}, "permittivity_at_633_nm": {"ε1": 8.1, "ε2": 13}, "interband_ε2": {"0.5 eV": 2.0, "0.75 eV": 0.38, "1 eV": 4.4, "1.25 eV": 16, "1.5 eV": 15, "2 eV": 13, "3 eV": 11, "5 eV": 9.4}, "colour_CIELAB": {"L*": 70, "a*": 1, "b*": 1, "C*": 2}, "sunlight_absorbed_by_an_opaque_piece_percent": 59, "daylight_through_a_10_nm_film_percent": 34, "width_of_hyperbolic_range_eV": 0.0, "absorption_of_a_small_sphere_in_water_um2_per_um3": {"400 to 700 nm": 13, "700 to 1350 nm": 4.0}, "mean_interband_ε2_from_800_to_2500_nm": 7.6}, "structure": {"cell": {"a": 6.592, "b": 11.42, "c": 6.594, "beta": 109.52}, "sites": [["Y", "2a", 0, 0, 0], ["Sc", "2d", 0, 0.5, 0.5], ["Sc", "4g", 0, 0.3329, 0], ["Sc", "4h", 0, 0.1649, 0.5], ["P", "4i", 0.2571, 0, 0.7453], ["P", "8j", 0.2437, 0.329, 0.7444]], "relaxed_in": "r²SCAN", "starting_structure": "a calculated one from the Alexandria database"}, "ground_state": {"method": "r²SCAN", "program": "dft", "energy_above_hull_meV_per_atom": 17, "magnetic_order": "none"}, "notes_on_the_results": {"notes": ["With the transitions between bands, the lowest plasmon lies at 0.62 eV, where the mean ε₁ rises through zero and ε₂, with the free electrons' part, is 3.6. With such a loss a zero counts only if its width is under a fifth of its energy, and this one's width is 0.11 eV, which depends on the assumed damping.", "Up to 8 eV, the mean ε₂ of the transitions between bands has a local peak of 16 at 1.4 eV. It is already over 1 at 0.3 eV, the lowest energy that is looked at, so no onset is given. But it falls under 1 higher up. Counting only energies below 5 eV, it stays there longest from 0.60 eV, and that stretch ends at 0.88 eV. It stays under 1 from the plasmon up to 0.88 eV, which is a clear window of 0.26 eV.", "Between 0.5 and 5 eV, a small sphere of it in water absorbs with its most prominent peak at 0.58 eV, where its cross-section for each volume is 14 μm² per μm³ and ε is −2.5 + 4.3i. By 5 eV that cross-section has risen further, to 50. The sphere's plasmon needs ε₁ near −3.5 and a small ε₂.", "From 5.51 eV to 5.66 eV, ε₁ is negative for one polarisation and positive for another, and that is the widest of several such stretches. But to count as hyperbolic it has to be larger in size than ε₂ in both, and no such range is 0.05 eV wide. Within that stretch it comes nearest at 5.58 eV, where ε is −0.24 + 6.7i nearly perpendicular to the ab plane and 0.26 + 6.7i along b."]}, "run_times": {"this_property": ["r²SCAN single point with independent-particle optics (12 atoms, 294 k-points, 147 bands, k·p interpolation between the k-points): 52 s on 16 vCPUs (AMD EPYC)."]}}